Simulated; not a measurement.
{"formula": "Eu4Bi2O", "space_group": "I4/mmm", "property": "relaxed structure and formation energy", "method": {"name": "r²SCAN+rVV10", "program": "our DFT code", "known_error": "On compounds with a large volume per atom in our tests, it missed measured formation enthalpies by 0.06 eV per atom and volumes by 1.7% on average. Its competing phases and elements may have used one too. Put on one zero, their energies agreed within 0.13 meV per atom in nine of ten, but about one magnetic run in fifty ended in another state."}, "notes": ["A learned potential took the relaxation's first steps, and DFT finished it. No distortion of lower symmetry was looked for, except any that an order of spins or orbitals brings, so the crystal may be unstable against one.", "The hull is built from a list of measured and predicted phases of these elements, in the same method. Most of those were relaxed by a learned potential and then loosely by DFT, which in a few left the potential's cell as it was.", "Without spin–orbit coupling, which lowers free atoms of Tl, Pb, Bi and Po, the cohesive energy is too high.", "The states at the Fermi level are averaged over about 0.1 eV.", "A label such as Eu1 counts that element's sites, in the structure's order.", "r²SCAN can make the volume of a compound of divalent Eu 5% too small."], "caution": "Some of these results are doubtful; see the notes after them.", "structure": {"cell": {"a": 4.887, "c": 16.964}, "sites": [["Eu", "4c", 0, 0.5, 0], ["Eu", "4e", 0, 0, 0.1639], ["Bi", "4e", 0, 0, 0.3603], ["O", "2a", 0, 0, 0]], "relaxed_in": "r²SCAN+rVV10", "before_relaxation": {"source": "a calculated one from the Materials Project", "space_group": "I4/mmm", "cell": {"a": 4.934, "c": 17.143}, "sites": [["Eu", "4c", 0, 0.5, 0], ["Eu", "4e", 0, 0, 0.1641], ["Bi", "4e", 0, 0, 0.3603], ["O", "2a", 0, 0, 0]]}}, "values": {"formation_energy_eV_per_atom": -1.724, "energy_above_hull_meV_per_atom": 0, "cohesive_energy_eV_per_atom": 4.23, "band_gap_eV": 0.0, "states_at_fermi_level_per_eV_per_atom": 0.07, "unenhanced_sommerfeld_coefficient_mJ_per_K2_per_mol_of_atoms": 0.17, "density_g_per_cm3": 8.54, "volume_Å3_per_atom": 28.94, "magnetic_order": "ferromagnetic", "kind_of_order_is_decided_in_this_method": false, "net_moment_μB_per_formula_unit": 28.0, "formation_energy_with_spin_orbit_eV_per_atom": -1.708, "band_gap_with_spin_orbit_eV": 0.0, "states_at_fermi_level_with_spin_orbit_per_eV_per_atom": 0.14, "dimensions_of_bonding": 3, "is_polar": false, "nearest_neighbours_Å": {"Eu–O": 2.44, "Eu–Bi": 3.33}, "neighbours": {"Eu1": "2 O at 2.44 Å (180° apart), 4 Bi at 3.40 Å and 8 Eu (4 at 3.46 and 4 at 3.70 Å)", "Eu2": "1 O at 2.78 Å, 5 Bi (1 at 3.33 and 4 at 3.48 Å) and 4 Eu at 3.70 Å", "Bi": "9 Eu (1 at 3.33, 4 at 3.40 and 4 at 3.48 Å)", "O": "6 Eu (4 at 2.44 and 2 at 2.78 Å) [OEu₆ octahedron, uneven bonds]"}, "lowest_mixture_of_other_formulas": [{"formula": "Eu5Bi3O", "space_group": "I4/mcm", "share_of_atoms": 0.429, "formation_energy_eV_per_atom": -1.596, "structure_is_by_analogy": true}, {"formula": "Eu5Bi3", "space_group": "Pnma", "share_of_atoms": 0.381, "formation_energy_eV_per_atom": -1.081, "structure_is_by_analogy": true}, {"formula": "EuO", "space_group": "Fm-3m", "share_of_atoms": 0.191, "formation_energy_eV_per_atom": -3.118, "structure_is_from": "the Materials Project"}], "energy_above_that_mixture_meV_per_atom": -34}, "notes_on_the_results": {"notes": ["The values with spin–orbit coupling rest on a further run, with no atom moved and the spins started along c. All the others leave it out. In our tests on six compounds, our DFT code and VASP differed by 0.01 eV per atom on average in the coupling's effect on the formation energy. The coupling's change in the states at the Fermi level is only rough, above all near a band's edge, since its tetrahedra aren't corrected for the bands' curvature.", "The formation energy is relative to distorted bcc Eu (antiferromagnetic in r²SCAN+rVV10), rhombohedral Bi and O₂ molecules.", "The Eu₅Bi₃ in the mixture lies 10 meV per atom below a measured form, which is in space group P6_3/mcm (COD 4002407).", "No other structure of this formula was found to lie lower.", "The relaxed crystal is itself among the listed phases, one from the Materials Project, and the Materials Project or the COD lists a sample in its space group.", "The magnetic order is undecided, since the lowest states are too close to rank with confidence.", "It has no gap, as the valence and conduction bands overlap, by at least 0.22 eV. r²SCAN puts europium's filled 4f states too high, which often closes a gap, and then makes its magnetic order unreliable. In that functional the crystal's electrons nearly fill whole bands, so the real one may well be a semiconductor.", "With spin–orbit coupling it has no gap, as the valence and conduction bands, of both spins together, overlap by at least 0.19 eV. Without it there is none, as they overlap by at least 0.22 eV. The two overlaps come from different k-points, so a change in them needn't all be the coupling's.", "r²SCAN+rVV10 can choose the wrong magnetic order in a metal."]}, "run_times": {"relaxation_and_ground_state": ["Our DFT code, r²SCAN+rVV10 single point, 6 runs (7 atoms, spin-polarised): from 13 s (75 k-points) to 31 s (392 k-points) on 4 vCPUs (AMD EPYC), summing to 1.9 min.", "Our DFT code, r²SCAN+rVV10 single point, 10 runs (spin-polarised): from 8 s (7 atoms, 243 k-points, light settings) to 39 s (28 atoms, 64 k-points, light settings) on 16 vCPUs (AMD EPYC), summing to 3.2 min.", "Our DFT code, r²SCAN+rVV10 relaxation (7 atoms, 243 k-points, spin-polarised, 5 steps): 11 s on 16 vCPUs (AMD EPYC).", "Our DFT code, r²SCAN+rVV10 single point with band energies, 6 runs (7 atoms, 392 k-points, spin-polarised): from 8 s (bands at 11 k-points) to 29 s (bands at 347 k-points) on 16 vCPUs (AMD EPYC), summing to 89 s.", "Our DFT code, r²SCAN+rVV10 single point with density of states (7 atoms, 147 k-points, 1,176-point k-mesh for the density of states, spin-polarised): 9 s on 16 vCPUs (AMD EPYC).", "Our DFT code, r²SCAN+rVV10+SOC single point with density of states (7 atoms, 147 k-points, 1,176-point k-mesh for the density of states): 2.3 min on 16 vCPUs (AMD EPYC).", "Our DFT code, r²SCAN+rVV10+SOC single point with band energies (7 atoms, 147 k-points, bands at 12 k-points): 83 s on 16 vCPUs (AMD EPYC).", "Together these used 2.4 vCPU-hours."]}}